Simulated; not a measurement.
{"material": "amorphous B₀.₈Ta₀.₂O₁.₇ on Ga₂AsP", "family": "amorphous insulators on silicon, germanium and other cubic channels", "design": {"channel": "Ga2AsP", "host": "B", "guest": "Ta", "share": 0.2, "nitrogen": 0}, "what": "one periodic stack of amorphous B₀.₈Ta₀.₂O₁.₇ and Ga₂AsP(001), with two interfaces", "formula": "Ga48Ta11As20B43O104P20", "method": "A stack is periodic, with two abrupt interfaces on Ga₂AsP(001), and has no native oxide, interlayer, hydrogen or fixed charge. Both of the channel's faces end in Ga. The insulator has just enough extra anions to take the electrons of the faces' cut bonds. The channel is an unstrained, ordered cell of eight atoms, and not a random alloy. The insulator was melted and quenched between the faces by the learned potential PET-MAD, with every mass set to 25 u, under restraints that keep the channel whole, its back bonds free of anions, the anions apart and the film unpolarised. Then r²SCAN relaxed it for up to about eight steps at one k-point, with the channel's inner planes held, and lined up the two sides by the potentials at their atoms. The insulator's edges are medians over 6 cells of the glass alone, which PET-MAD quenched and r²SCAN relaxed. They are from PBE0 with 1/ε∞ of exact exchange, in one snapshot of PET-MAD's zero-point and 300 K vibrations. The channel's edges are HSE06's at r²SCAN's lattice, with the valence edge raised as spin–orbit coupling raises r²SCAN's. The code is our DFT code, but for the channel's lattice and spin–orbit shift and the glass's ε∞, which are VASP's.", "check_against_measurements": {"summary": "This method failed its check, against internal photoemission from one group on 12 channels and photoemission from seven groups on silicon. Between channels, a change in the insulator's conduction edge over the channel's valence edge was 0.68 eV off (root mean square), where 0.5 was allowed and predicting no change gives 0.70. A change of insulator was 0.69 eV off for electrons, against 0.64, and 0.87 for holes, against 0.92. Without silica, both were about twice as far off as predicting no change. Against internal photoemission, the conduction edges of insulators other than silica lay 0.5 eV too low on silicon, on average, and 0.5 eV too high on germanium. Barriers for holes were 0.7 eV too high on average, and Al₂O₃'s and HfO₂'s on silicon 0.9 to 2.3 eV too high. Nine of the alloy channels weren't compared, SiGe among them. The channel's gap, which the barrier for electrons subtracts, is unchecked, as are the density, the permittivity and the bonds.", "properties": {}}, "caveats": ["The potential feels no long-range field, and it sets where the ions near the interface end up, and so the interface's dipole. Melting eight pairs again in r²SCAN moved their mean barriers by up to 0.7 eV, and the standard errors leave that out.", "A stack has a gap if r²SCAN gives it over 0.3 eV at its one k-point. The others are averaged in, and the mean is unsound if they are the majority.", "By our own rule, a cell is partly crystallised if its cations' strongest Bragg peak is over half a perfect crystal's. Glassy ones have 0.15 to 0.4 of it, and some lie between.", "The hybrid's gaps of these glasses can miss those of real films by about 2 eV either way. Silica's is 9.9 eV against a measured 8.9 (Afanas'ev and Stesmans, 2000)."], "this_stack": {"electron_barrier_ev": 1.731, "hole_barrier_ev": 3.981, "r2scan_gap_at_one_k_point_ev": 2.087}, "mean_of_all_stacks": {"electron_barrier_ev": 1.76, "hole_barrier_ev": 3.953, "percent_with_a_gap": 100.0}, "partly_crystallised": false, "strongest_bragg_peak_of_the_cations": 0.133, "mean_atom_of_the_channel_faces": {"bonds_to_insulator_anions": 2.062, "bonds_to_insulator_cations": 0.0, "bonds_along_the_face": 0.0, "share_with_under_four_bonds": 0.0}, "largest_force_left_ev_angstrom": 0.201, "quench_ps": 13.8, "structure_from_learned_potential": {"lattice_angstrom": [[11.115, 0.0, 0.0], [0.0, 11.115, 0.0], [0.0, 0.0, 33.883]], "sites_fractional": [["Ga", 0.9952, 0.9928, 0.4033], ["Ga", 0.2683, 0.2729, 0.4145], ["Ga", 0.0259, 0.5181, 0.4168], ["Ga", 0.2413, 0.7469, 0.4008], ["Ga", 0.5359, 0.0269, 0.4103], ["Ga", 0.7245, 0.2465, 0.4039], ["Ga", 0.4832, 0.4823, 0.4041], ["Ga", 0.7596, 0.7847, 0.4161], ["P", 0.128, 0.3795, 0.3729], ["As", 0.3712, 0.1232, 0.3731], ["P", 0.1194, 0.873, 0.3641], ["As", 0.3701, 0.6178, 0.3633], ["P", 0.619, 0.379, 0.3647], ["As", 0.8726, 0.1293, 0.3669], ["P", 0.63, 0.8798, 0.3695], ["As", 0.8705, 0.6259, 0.3773], ["Ga", 0.0076, 0.2524, 0.3292], ["Ga", 0.2458, 0.0027, 0.3283], ["Ga", 0.9958, 0.7419, 0.3287], ["Ga", 0.2392, 0.4948, 0.3261], ["Ga", 0.4964, 0.2453, 0.3282], ["Ga", 0.7476, 0.9998, 0.327], ["Ga", 0.5082, 0.751, 0.3287], ["Ga", 0.7487, 0.506, 0.3293], ["P", 0.125, 0.125, 0.287], ["As", 0.375, 0.375, 0.287], ["P", 0.125, 0.625, 0.287], ["As", 0.375, 0.875, 0.287], ["P", 0.625, 0.125, 0.287], ["As", 0.875, 0.375, 0.287], ["P", 0.625, 0.625, 0.287], ["As", 0.875, 0.875, 0.287], ["Ga", 0.0044, 0.0, 0.246], ["Ga", 0.2456, 0.25, 0.246], ["Ga", 0.0044, 0.5, 0.246], ["Ga", 0.2456, 0.75, 0.246], ["Ga", 0.5044, 0.0, 0.246], ["Ga", 0.7456, 0.25, 0.246], ["Ga", 0.5044, 0.5, 0.246], ["Ga", 0.7456, 0.75, 0.246], ["P", 0.125, 0.375, 0.205], ["As", 0.375, 0.125, 0.205], ["P", 0.125, 0.875, 0.205], ["As", 0.375, 0.625, 0.205], ["P", 0.625, 0.375, 0.205], ["As", 0.875, 0.125, 0.205], ["P", 0.625, 0.875, 0.205], ["As", 0.875, 0.625, 0.205], ["Ga", 0.0044, 0.25, 0.164], ["Ga", 0.2456, 0.0, 0.164], ["Ga", 0.0044, 0.75, 0.164], ["Ga", 0.2456, 0.5, 0.164], ["Ga", 0.5044, 0.25, 0.164], ["Ga", 0.7456, 0.0, 0.164], ["Ga", 0.5044, 0.75, 0.164], ["Ga", 0.7456, 0.5, 0.164], ["P", 0.125, 0.125, 0.123], ["As", 0.375, 0.375, 0.123], ["P", 0.125, 0.625, 0.123], ["As", 0.375, 0.875, 0.123], ["P", 0.625, 0.125, 0.123], ["As", 0.875, 0.375, 0.123], ["P", 0.625, 0.625, 0.123], ["As", 0.875, 0.875, 0.123], ["Ga", 0.007, 0.9993, 0.0826], ["Ga", 0.2533, 0.2456, 0.0807], ["Ga", 0.0084, 0.4967, 0.082], ["Ga", 0.2482, 0.7502, 0.0807], ["Ga", 0.5029, 0.0017, 0.0819], ["Ga", 0.7475, 0.2521, 0.0819], ["Ga", 0.5022, 0.5037, 0.0825], ["Ga", 0.7496, 0.7466, 0.0833], ["P", 0.1363, 0.3781, 0.0415], ["As", 0.3786, 0.1182, 0.0367], ["P", 0.1252, 0.8748, 0.0408], ["As", 0.3865, 0.6335, 0.0392], ["P", 0.6237, 0.3809, 0.0414], ["As", 0.8862, 0.1327, 0.0429], ["P", 0.6332, 0.8783, 0.0445], ["As", 0.8829, 0.6274, 0.0417], ["Ga", 0.0365, 0.2355, 0.0022], ["Ga", 0.2203, 0.0095, 0.9968], ["Ga", 0.9917, 0.7708, 0.9992], ["Ga", 0.2644, 0.4963, 0.0011], ["Ga", 0.5321, 0.2312, 0.0013], ["Ga", 0.768, 0.9914, 0.0067], ["Ga", 0.5282, 0.7564, 0.0005], ["Ga", 0.731, 0.5258, 0.0043], ["Ta", 0.1206, 0.6839, 0.4869], ["O", 0.4279, 0.8461, 0.8756], ["O", 0.8125, 0.7024, 0.5543], ["O", 0.3606, 0.8293, 0.425], ["O", 0.0024, 0.2927, 0.4603], ["O", 0.7113, 0.086, 0.5344], ["O", 0.6071, 0.6396, 0.6874], ["O", 0.3067, 0.0515, 0.4878], ["O", 0.6578, 0.1608, 0.9141], ["B", 0.7672, 0.4124, 0.5351], ["B", 0.723, 0.965, 0.5379], ["B", 0.3789, 0.4583, 0.6177], ["O", 0.4887, 0.8337, 0.9555], ["O", 0.7321, 0.4969, 0.562], ["Ta", 0.1273, 0.0112, 0.4923], ["O", 0.6138, 0.4627, 0.8658], ["B", 0.8322, 0.8884, 0.9401], ["O", 0.1526, 0.7351, 0.6102], ["O", 0.401, 0.8118, 0.4951], ["O", 0.5041, 0.9516, 0.4565], ["O", 0.6493, 0.8838, 0.5202], ["O", 0.6543, 0.6566, 0.9773], ["O", 0.837, 0.1914, 0.4899], ["O", 0.0044, 0.3398, 0.6839], ["O", 0.4397, 0.0609, 0.5402], ["O", 0.2697, 0.2529, 0.8584], ["O", 0.8088, 0.921, 0.5642], ["B", 0.3578, 0.1844, 0.8762], ["B", 0.6482, 0.7756, 0.5001], ["O", 0.7863, 0.4509, 0.9573], ["O", 0.8034, 0.4666, 0.7924], ["O", 0.8992, 0.466, 0.7279], ["O", 0.0235, 0.5222, 0.4746], ["B", 0.3636, 0.9609, 0.6583], ["B", 0.2344, 0.5031, 0.7751], ["O", 0.8453, 0.4463, 0.5055], ["O", 0.0743, 0.5447, 0.9109], ["O", 0.8462, 0.8267, 0.7118], ["O", 0.1375, 0.1697, 0.6406], ["O", 0.1698, 0.0115, 0.7371], ["B", 0.7444, 0.6155, 0.5732], ["O", 0.9736, 0.8119, 0.5843], ["O", 0.8943, 0.5122, 0.875], ["B", 0.1672, 0.0538, 0.6315], ["O", 0.7337, 0.6869, 0.8317], ["O", 0.1401, 0.6419, 0.428], ["O", 0.1287, 0.1286, 0.9786], ["O", 0.4015, 0.7105, 0.8209], ["O", 0.0089, 0.6844, 0.8614], ["O", 0.3138, 0.0674, 0.882], ["Ta", 0.4012, 0.9364, 0.9224], ["O", 0.1679, 0.8384, 0.4747], ["Ta", 0.3064, 0.7105, 0.627], ["B", 0.0962, 0.3063, 0.7788], ["O", 0.4868, 0.9635, 0.7457], ["B", 0.4528, 0.3965, 0.9471], ["B", 0.4352, 0.3354, 0.4776], ["O", 0.2463, 0.5641, 0.8098], ["O", 0.0876, 0.8822, 0.8695], ["O", 0.6284, 0.1448, 0.4287], ["B", 0.103, 0.2488, 0.4786], ["B", 0.0919, 0.6135, 0.9444], ["O", 0.608, 0.7965, 0.7653], ["B", 0.5178, 0.9557, 0.7061], ["O", 0.0946, 0.2196, 0.8087], ["O", 0.2604, 0.9284, 0.951], ["O", 0.487, 0.4313, 0.635], ["B", 0.441, 0.8185, 0.8365], ["O", 0.8794, 0.8809, 0.9819], ["B", 0.9392, 0.8509, 0.6875], ["B", 0.0635, 0.6972, 0.5808], ["O", 0.0043, 0.5927, 0.5942], ["O", 0.5212, 0.29, 0.949], ["Ta", 0.4503, 0.6006, 0.4934], ["O", 0.383, 0.8113, 0.5827], ["O", 0.4651, 0.4324, 0.5014], ["O", 0.4908, 0.902, 0.8121], ["B", 0.0229, 0.4803, 0.5798], ["O", 0.1845, 0.3908, 0.7773], ["O", 0.4895, 0.4906, 0.9245], ["Ta", 0.7563, 0.5372, 0.8417], ["O", 0.6851, 0.6446, 0.6069], ["O", 0.2843, 0.0208, 0.6343], ["O", 0.4468, 0.0198, 0.68], ["B", 0.5283, 0.8871, 0.7742], ["O", 0.5053, 0.5971, 0.4433], ["Ta", 0.1363, 0.3368, 0.6477], ["B", 0.9971, 0.8899, 0.6183], ["O", 0.2111, 0.2819, 0.4643], ["O", 0.1484, 0.8421, 0.7673], ["O", 0.2279, 0.0083, 0.808], ["B", 0.8571, 0.8103, 0.5668], ["B", 0.1185, 0.8974, 0.7313], ["O", 0.0383, 0.0784, 0.88], ["B", 0.2874, 0.6671, 0.8265], ["B", 0.88, 0.276, 0.4638], ["B", 0.693, 0.6914, 0.9379], ["O", 0.0063, 0.2975, 0.7523], ["O", 0.6655, 0.1377, 0.9858], ["O", 0.8133, 0.3372, 0.4374], ["O", 0.2174, 0.7313, 0.8521], ["B", 0.0083, 0.9577, 0.8889], ["O", 0.9186, 0.9247, 0.9121], ["O", 0.9626, 0.3099, 0.9574], ["O", 0.0795, 0.9763, 0.6181], ["O", 0.3575, 0.8378, 0.661], ["O", 0.7229, 0.2987, 0.5384], ["O", 0.2721, 0.5573, 0.7407], ["O", 0.2817, 0.3853, 0.6186], ["B", 0.964, 0.475, 0.5068], ["O", 0.102, 0.0543, 0.4391], ["O", 0.7415, 0.4315, 0.6573], ["O", 0.5815, 0.6815, 0.5181], ["O", 0.4764, 0.0803, 0.937], ["O", 0.2818, 0.609, 0.4941], ["O", 0.7698, 0.6197, 0.7456], ["O", 0.2188, 0.4161, 0.6911], ["B", 0.9322, 0.8584, 0.4711], ["O", 0.1062, 0.6946, 0.542], ["B", 0.8757, 0.3812, 0.9552], ["B", 0.7567, 0.1917, 0.5201], ["O", 0.3641, 0.3974, 0.9738], ["B", 0.192, 0.9593, 0.7741], ["O", 0.8857, 0.8939, 0.434], ["O", 0.1965, 0.9449, 0.5446], ["O", 0.0946, 0.171, 0.5104], ["B", 0.5838, 0.5186, 0.9], ["O", 0.4122, 0.3586, 0.4372], ["O", 0.0396, 0.3881, 0.6055], ["Ta", 0.6929, 0.7506, 0.72], ["O", 0.0291, 0.455, 0.5402], ["O", 0.6976, 0.7578, 0.4647], ["O", 0.3728, 0.5734, 0.6004], ["O", 0.9657, 0.9469, 0.4971], ["O", 0.7441, 0.9904, 0.9491], ["O", 0.282, 0.6121, 0.6728], ["O", 0.0112, 0.7024, 0.9515], ["B", 0.1029, 0.7628, 0.8609], ["B", 0.6886, 0.0998, 0.9467], ["O", 0.9517, 0.7415, 0.4782], ["O", 0.9195, 0.8627, 0.6479], ["O", 0.611, 0.8868, 0.6943], ["B", 0.3963, 0.1169, 0.5058], ["B", 0.9938, 0.581, 0.8825], ["Ta", 0.3566, 0.9108, 0.54], ["B", 0.8251, 0.5149, 0.7555], ["Ta", 0.1668, 0.1194, 0.8458], ["B", 0.5322, 0.1874, 0.9178], ["O", 0.763, 0.7841, 0.9294], ["O", 0.4676, 0.2259, 0.8845], ["O", 0.1827, 0.5946, 0.9698], ["O", 0.6576, 0.616, 0.9082], ["B", 0.2578, 0.5268, 0.7016], ["O", 0.0562, 0.8592, 0.7001], ["Ta", 0.6276, 0.529, 0.6449], ["B", 0.9697, 0.3679, 0.7212], ["B", 0.419, 0.8674, 0.4568], ["O", 0.4398, 0.2246, 0.4939]]}, "structure_after_r2scan": {"lattice_angstrom": [[11.115, 0.0, 0.0], [0.0, 11.115, 0.0], [0.0, 0.0, 33.883]], "sites_fractional": [["Ga", 0.9926, 0.9869, 0.404], ["Ga", 0.2696, 0.2674, 0.4144], ["Ga", 0.0262, 0.5129, 0.4187], ["Ga", 0.2388, 0.7424, 0.4036], ["Ga", 0.5347, 0.0175, 0.4127], ["Ga", 0.7198, 0.2407, 0.4036], ["Ga", 0.477, 0.4767, 0.4056], ["Ga", 0.7669, 0.7736, 0.4102], ["P", 0.1299, 0.3784, 0.3735], ["As", 0.3728, 0.1178, 0.374], ["P", 0.1199, 0.8695, 0.3651], ["As", 0.3688, 0.6177, 0.3645], ["P", 0.6167, 0.3783, 0.3655], ["As", 0.8725, 0.1265, 0.3676], ["P", 0.6304, 0.878, 0.3691], ["As", 0.8782, 0.6189, 0.3748], ["Ga", 0.0074, 0.2517, 0.3296], ["Ga", 0.2451, 0.0013, 0.3287], ["Ga", 0.9983, 0.7412, 0.328], ["Ga", 0.239, 0.4952, 0.3264], ["Ga", 0.4952, 0.2434, 0.3286], ["Ga", 0.7464, 0.9998, 0.327], ["Ga", 0.5073, 0.7502, 0.3288], ["Ga", 0.7474, 0.5035, 0.3289], ["P", 0.125, 0.125, 0.287], ["As", 0.375, 0.375, 0.287], ["P", 0.125, 0.625, 0.287], ["As", 0.375, 0.875, 0.287], ["P", 0.625, 0.125, 0.287], ["As", 0.875, 0.375, 0.287], ["P", 0.625, 0.625, 0.287], ["As", 0.875, 0.875, 0.287], ["Ga", 0.0044, 0.0, 0.246], ["Ga", 0.2456, 0.25, 0.246], ["Ga", 0.0044, 0.5, 0.246], ["Ga", 0.2456, 0.75, 0.246], ["Ga", 0.5044, 0.0, 0.246], ["Ga", 0.7456, 0.25, 0.246], ["Ga", 0.5044, 0.5, 0.246], ["Ga", 0.7456, 0.75, 0.246], ["P", 0.125, 0.375, 0.205], ["As", 0.375, 0.125, 0.205], ["P", 0.125, 0.875, 0.205], ["As", 0.375, 0.625, 0.205], ["P", 0.625, 0.375, 0.205], ["As", 0.875, 0.125, 0.205], ["P", 0.625, 0.875, 0.205], ["As", 0.875, 0.625, 0.205], ["Ga", 0.0044, 0.25, 0.164], ["Ga", 0.2456, 0.0, 0.164], ["Ga", 0.0044, 0.75, 0.164], ["Ga", 0.2456, 0.5, 0.164], ["Ga", 0.5044, 0.25, 0.164], ["Ga", 0.7456, 0.0, 0.164], ["Ga", 0.5044, 0.75, 0.164], ["Ga", 0.7456, 0.5, 0.164], ["P", 0.125, 0.125, 0.123], ["As", 0.375, 0.375, 0.123], ["P", 0.125, 0.625, 0.123], ["As", 0.375, 0.875, 0.123], ["P", 0.625, 0.125, 0.123], ["As", 0.875, 0.375, 0.123], ["P", 0.625, 0.625, 0.123], ["As", 0.875, 0.875, 0.123], ["Ga", 0.0029, 0.0033, 0.083], ["Ga", 0.2511, 0.2461, 0.0808], ["Ga", 0.0065, 0.4979, 0.0821], ["Ga", 0.2463, 0.7508, 0.0814], ["Ga", 0.5013, 0.0023, 0.0822], ["Ga", 0.7456, 0.253, 0.0816], ["Ga", 0.4992, 0.5046, 0.0813], ["Ga", 0.7491, 0.7458, 0.0834], ["P", 0.1315, 0.3774, 0.0414], ["As", 0.3742, 0.1163, 0.0369], ["P", 0.1202, 0.8764, 0.0427], ["As", 0.3764, 0.6327, 0.0374], ["P", 0.6202, 0.3783, 0.04], ["As", 0.8812, 0.1325, 0.0413], ["P", 0.6286, 0.8746, 0.0451], ["As", 0.8802, 0.6263, 0.0407], ["Ga", 0.0335, 0.2348, 0.0014], ["Ga", 0.2139, 0.0088, 0.9984], ["Ga", 0.9901, 0.7723, 0.0002], ["Ga", 0.2559, 0.4923, 0.9987], ["Ga", 0.5217, 0.2315, 0.0001], ["Ga", 0.7597, 0.9885, 0.0073], ["Ga", 0.5221, 0.7542, 0.0008], ["Ga", 0.7277, 0.5236, 0.0037], ["Ta", 0.1105, 0.6797, 0.4907], ["O", 0.4033, 0.825, 0.8791], ["O", 0.7973, 0.6689, 0.5577], ["O", 0.3491, 0.8292, 0.4302], ["O", 0.0009, 0.2908, 0.4578], ["O", 0.7185, 0.061, 0.528], ["O", 0.5484, 0.6516, 0.6773], ["O", 0.2984, 0.0444, 0.4917], ["O", 0.6311, 0.1342, 0.9127], ["B", 0.7532, 0.3889, 0.5313], ["B", 0.7288, 0.9396, 0.5293], ["B", 0.3447, 0.4454, 0.6254], ["O", 0.4795, 0.8328, 0.9563], ["O", 0.6997, 0.4727, 0.555], ["Ta", 0.1157, 0.0092, 0.4943], ["O", 0.5771, 0.4706, 0.8644], ["B", 0.8199, 0.8821, 0.9417], ["O", 0.1288, 0.7411, 0.6137], ["O", 0.3934, 0.8118, 0.5005], ["O", 0.5009, 0.9451, 0.4597], ["O", 0.7047, 0.8646, 0.4985], ["O", 0.6454, 0.6519, 0.9767], ["O", 0.838, 0.1781, 0.4844], ["O", 0.9596, 0.3131, 0.6874], ["O", 0.4284, 0.0533, 0.5445], ["O", 0.2492, 0.2323, 0.854], ["O", 0.7679, 0.8869, 0.5643], ["B", 0.3357, 0.1664, 0.8737], ["B", 0.6623, 0.7521, 0.4877], ["O", 0.788, 0.4565, 0.9557], ["O", 0.7523, 0.4675, 0.79], ["O", 0.8442, 0.4454, 0.726], ["O", 0.0168, 0.5163, 0.4778], ["B", 0.3181, 0.9475, 0.6678], ["B", 0.1747, 0.5023, 0.7806], ["O", 0.8425, 0.4253, 0.506], ["O", 0.0268, 0.5556, 0.9083], ["O", 0.7925, 0.807, 0.7108], ["O", 0.1089, 0.159, 0.6437], ["O", 0.1662, 0.9638, 0.7317], ["B", 0.7042, 0.5912, 0.5666], ["O", 0.9438, 0.7985, 0.5861], ["O", 0.8638, 0.5396, 0.8655], ["B", 0.1186, 0.0385, 0.6369], ["O", 0.6841, 0.6944, 0.825], ["O", 0.1362, 0.6392, 0.4318], ["O", 0.1276, 0.1286, 0.978], ["O", 0.3626, 0.6876, 0.8262], ["O", 0.9735, 0.7204, 0.8656], ["O", 0.2902, 0.05, 0.8806], ["Ta", 0.3812, 0.9278, 0.9241], ["O", 0.1587, 0.8349, 0.4802], ["Ta", 0.2772, 0.7088, 0.6343], ["B", 0.0472, 0.2975, 0.7838], ["O", 0.452, 0.9638, 0.7509], ["B", 0.4462, 0.3909, 0.9487], ["B", 0.4299, 0.3285, 0.4798], ["O", 0.1861, 0.5676, 0.8145], ["O", 0.0571, 0.9168, 0.864], ["O", 0.6248, 0.1401, 0.4294], ["B", 0.0994, 0.2464, 0.4774], ["B", 0.0868, 0.603, 0.941], ["O", 0.5377, 0.7696, 0.761], ["B", 0.4772, 0.9607, 0.711], ["O", 0.0549, 0.2059, 0.8113], ["O", 0.2442, 0.9159, 0.9534], ["O", 0.4534, 0.4017, 0.6377], ["B", 0.4077, 0.7966, 0.8403], ["O", 0.8727, 0.8769, 0.9821], ["B", 0.8846, 0.8384, 0.6875], ["B", 0.0464, 0.6918, 0.5845], ["O", 0.9969, 0.5841, 0.5997], ["O", 0.513, 0.2839, 0.9458], ["Ta", 0.4411, 0.5981, 0.497], ["O", 0.3562, 0.8061, 0.5885], ["O", 0.4551, 0.4286, 0.5031], ["O", 0.4512, 0.8792, 0.8142], ["B", 0.0033, 0.473, 0.5836], ["O", 0.1266, 0.3903, 0.7837], ["O", 0.4746, 0.4904, 0.9272], ["Ta", 0.7147, 0.5484, 0.8384], ["O", 0.6166, 0.6233, 0.5928], ["O", 0.2232, 0.9809, 0.6445], ["O", 0.3967, 0.0208, 0.6863], ["B", 0.4808, 0.8705, 0.7755], ["O", 0.4744, 0.5928, 0.4457], ["Ta", 0.0931, 0.3253, 0.6519], ["B", 0.9519, 0.8798, 0.6196], ["O", 0.2093, 0.2771, 0.464], ["O", 0.0581, 0.8597, 0.772], ["O", 0.1962, 0.0081, 0.8028], ["B", 0.8285, 0.7822, 0.5684], ["B", 0.0657, 0.8868, 0.7319], ["O", 0.0124, 0.1005, 0.8862], ["B", 0.2419, 0.6673, 0.8286], ["B", 0.8784, 0.2714, 0.461], ["B", 0.6838, 0.6854, 0.9377], ["O", 0.958, 0.2882, 0.7566], ["O", 0.6507, 0.1286, 0.9846], ["O", 0.8099, 0.3352, 0.4359], ["O", 0.1782, 0.7573, 0.8468], ["B", 0.9813, 0.9806, 0.8908], ["O", 0.9023, 0.9274, 0.9133], ["O", 0.9605, 0.3109, 0.9567], ["O", 0.0232, 0.9763, 0.6207], ["O", 0.3392, 0.8251, 0.6698], ["O", 0.7134, 0.2731, 0.5326], ["O", 0.2091, 0.5569, 0.7458], ["O", 0.2401, 0.3845, 0.6252], ["B", 0.957, 0.4655, 0.5093], ["O", 0.0989, 0.0463, 0.4405], ["O", 0.7059, 0.4585, 0.6504], ["O", 0.5871, 0.6831, 0.5122], ["O", 0.4449, 0.0776, 0.9386], ["O", 0.2727, 0.6094, 0.5006], ["O", 0.7034, 0.597, 0.7371], ["O", 0.1612, 0.4146, 0.696], ["B", 0.9222, 0.8541, 0.472], ["O", 0.089, 0.6892, 0.546], ["B", 0.8764, 0.385, 0.9541], ["B", 0.7556, 0.1698, 0.5139], ["O", 0.3713, 0.3883, 0.9797], ["B", 0.15, 0.9487, 0.7726], ["O", 0.8836, 0.8845, 0.4335], ["O", 0.179, 0.9492, 0.5486], ["O", 0.0867, 0.1721, 0.5099], ["B", 0.5602, 0.5215, 0.9002], ["O", 0.4144, 0.348, 0.4388], ["O", 0.0012, 0.3764, 0.6088], ["Ta", 0.6334, 0.7405, 0.7163], ["O", 0.0168, 0.4524, 0.5441], ["O", 0.6912, 0.7077, 0.4522], ["O", 0.3541, 0.5676, 0.6125], ["O", 0.9547, 0.9453, 0.4974], ["O", 0.7226, 0.9727, 0.9503], ["O", 0.2271, 0.6106, 0.6781], ["O", 0.0457, 0.7089, 0.9554], ["B", 0.068, 0.7921, 0.8586], ["B", 0.6671, 0.0827, 0.9465], ["O", 0.942, 0.7381, 0.4811], ["O", 0.8697, 0.8475, 0.6474], ["O", 0.5725, 0.8971, 0.6975], ["B", 0.3877, 0.1106, 0.5096], ["B", 0.9568, 0.6065, 0.8802], ["Ta", 0.3378, 0.9069, 0.545], ["B", 0.7673, 0.502, 0.7515], ["Ta", 0.1374, 0.1033, 0.8464], ["B", 0.5086, 0.1745, 0.9172], ["O", 0.7639, 0.7705, 0.9295], ["O", 0.4442, 0.2098, 0.8832], ["O", 0.1795, 0.5374, 0.9548], ["O", 0.6399, 0.6167, 0.9069], ["B", 0.1993, 0.5259, 0.7065], ["O", 0.9997, 0.8588, 0.7004], ["Ta", 0.5742, 0.5293, 0.6381], ["B", 0.9208, 0.3501, 0.7238], ["B", 0.4113, 0.8653, 0.4616], ["O", 0.4316, 0.218, 0.4972]]}, "definitions": "The barrier for holes is the channel's valence edge less the insulator's, and that for electrons is the insulator's conduction edge less the channel's. By our own rule, the glass's valence edge passes over one filled level for every 20 anions, which in oxides usually puts it 0.2 to 0.7 eV under the highest, and with nitrogen can put it further. Its conduction edge passes over up to as many empty levels that are spread over fewer than ten atoms.", "run_times": ["r²SCAN and HSE06 on the channel's crystal in our DFT code (8 atoms): 49 s on 16 vCPUs (AMD EPYC).", "melt, quench and vibrations of the glass with PET-MAD, 6 runs (119 atoms): 3,123 to 4,122 s each on 4 vCPUs (AMD EPYC).", "r²SCAN relaxation of the glass in our DFT code, 6 runs (119 atoms): 272 to 992 s each on 16 vCPUs (AMD EPYC, Intel Xeon).", "levels of the glass in our DFT code, once with HSE06 and twice with dielectric-dependent PBE0, 6 runs (119 atoms): 239 to 774 s each on 16 vCPUs (AMD EPYC, Intel Xeon).", "melt and quench of the insulator on the channel with PET-MAD, 10 runs (246 atoms): 1,328 to 1,884 s each on 16 vCPUs (AMD EPYC).", "r²SCAN relaxation of the stack in our DFT code, 10 runs (246 atoms): 226 to 815 s each on 16 vCPUs (AMD EPYC, Intel Xeon)."]}